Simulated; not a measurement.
{"formula": "Ba3Co3(TeO6)(PO4)2", "space_group": "P321", "property": "electric field gradients and quadrupole couplings", "method": {"name": "r²SCAN+U (U = 2.3 eV on Co)", "program": "dft", "known_error": "In our tests on 74 crystals, none a known magnet or with a U, 83 quadrupole couplings lay typically 10% from the measured ones, but small ones can be far off, and in four salts with nearly degenerate d orbitals Fe's Mössbauer splittings were mostly 1.6 to 3 times too large."}, "notes": ["The gradients are for atoms at rest. Vzz is the tensor's principal value of largest size. A coupling is the size of eQVzz/h, for the isotope's tabulated quadrupole moment Q (Stone, IAEA, INDC(NDS)-0833, 2021). A site's number counts its element's sites in the structure's order.", "Spin–orbit coupling is left out, which can move the gradients at and beside Te. In our tests it moved some heavy elements' by next to nothing, and Bi's in Bi₂Se₃ by over half.", "The gradients are those of the magnetic state, whose order, uneven filling of the orbitals or slight distortion can give a site a gradient or an asymmetry that the structure's symmetry forbids. Where it makes a site's atoms differ, the largest is given. An NQR line leaves out the hyperfine field of that order, which would split it.", "The remaining notes are on the crystal's structure and ground state.", "In our tests on oxides, the gap in r²SCAN with a U missed measured ones by 0.5 eV on average, and was about as often too wide as too narrow.", "r²SCAN+U can choose the wrong magnetic order, or give one to a crystal that really has none."], "caution": "Some of these results are doubtful; see the notes after them.", "structure": {"cell": {"a": 8.497, "c": 5.322}, "sites": [["Ba", "3e", 0.4363, 0, 0], ["Co", "3f", 0.7636, 0, 0.5], ["P", "2d", "1/3", "2/3", 0.5384], ["Te", "1a", 0, 0, 0], ["O", "2d", "1/3", "2/3", 0.2512], ["O", "6g", 0.0938, 0.2146, 0.2088], ["O", "6g", 0.1899, 0.7093, 0.6485]], "relaxed_in": "r²SCAN+U (U = 2.3 eV on Co)", "starting_structure": "a calculated one from the Alexandria database"}, "values": {"sites": {"Ba": {"Vzz_1e21_V_per_m2": -4.91, "asymmetry": 0.96, "isotope": "137Ba", "quadrupole_coupling_size_MHz": 28.0, "highest_NQR_line_MHz": 16.0}, "Co": {"Vzz_1e21_V_per_m2": 5.79, "asymmetry": 0.28, "Vzz_axis": "at right angles to c", "isotope": "59Co", "quadrupole_coupling_size_MHz": 58.8, "highest_NQR_line_MHz": 12.5}, "P": {"Vzz_1e21_V_per_m2": -1.02, "asymmetry": 0.01}, "Te": {"Vzz_1e21_V_per_m2": -1.15, "asymmetry": 0.0}, "O1": {"Vzz_1e21_V_per_m2": 8.06, "asymmetry": 0.0, "isotope": "17O", "quadrupole_coupling_size_MHz": 4.99, "highest_NQR_line_MHz": 1.5}, "O2": {"Vzz_1e21_V_per_m2": 9.9, "asymmetry": 0.3, "isotope": "17O", "quadrupole_coupling_size_MHz": 6.13, "highest_NQR_line_MHz": 1.81}, "O3": {"Vzz_1e21_V_per_m2": 8.65, "asymmetry": 0.28, "isotope": "17O", "quadrupole_coupling_size_MHz": 5.35, "highest_NQR_line_MHz": 1.58}}}, "ground_state": {"method": "r²SCAN+U", "program": "dft", "energy_above_hull_meV_per_atom": 1, "magnetic_order": "antiferromagnetic"}, "notes_on_the_results": {"notes": ["By Löwdin's projections, Co's d orbitals hold 7.23 electrons, and dxy + dx²−y² − (dxz + dyz)/2 − dz² is +0.07, with z along the axis of Vzz. These counts move charge from anions to cations, so they compare only between sites with like neighbours, and to about 0.03 electron. A positive imbalance makes Vzz more positive, but uneven p orbitals, which aren't counted, often outweigh it.", "Where the asymmetry is near 1, Vzz's sign and axis say little.", "The remaining notes are on the crystal's structure and ground state.", "The electrons with a U may settle in several states, and this is the lowest that a search found in this cell."]}, "run_times": {"this_property": ["r²SCAN+U single point with electric field gradients (46 atoms, 72 k-points, spin-polarised): 3.2 min on 16 vCPUs (AMD EPYC).", "r²SCAN+U single point (46 atoms, 72 k-points, spin-polarised): 2.9 min on 16 vCPUs (AMD EPYC).", "Together these used 97 vCPU-minutes."]}}